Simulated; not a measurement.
{"step": "SiHF3* → SiHF2* + F*", "face": "NiSi(111)", "about": "Part of a network of reactions for the thermal atomic layer deposition of NiSi on itself. The slab was cut from the crystal at rev-vdW-DF2's lattice (a = 5.156, b = 3.364, c = 5.600 Å), and is 8.2 Å thick, with its lowest 57% of atoms held and Ni and Si outermost. In rev-vdW-DF2 it had the lowest surface energy, by only 1 to 3%, of 39 endings of 9 low-index faces that aren't polar, each in its smallest cell, at chemical potentials midway between those of the film's equilibria with its two neighbouring solids. In rev-vdW-DF2's tests of this slab with Cl, CO and an adatom, a finer k-mesh than the energies' moved an energy of adsorption by up to 0.01 eV (0.8%), a wider cell (where the site was the same) by 0.009 eV (0.7%), and more held layers by 0.03 eV (2.3%), where the percentages are of those energies' mean size.", "method": "Plane-wave PAW DFT in our DFT code. rev-vdW-DF2 made the structures and vibrations, from starts that learned potentials proposed, and r²SCAN+rVV10, optB88-vdW and RPBE are single points on those structures. optB88-vdW is close kin to rev-vdW-DF2, so their agreement shows little, and RPBE has no dispersion, so it binds large fragments too weakly. A star marks what is adsorbed. Each fragment is alone in its cell on a clean face, where a film that grows is crowded and rough. Energies are electronic, with no zero-point energy unless they say so. The slab is Ni42Si48, with its lowest 51 atoms held, in a cell of 1.16 nm² by 25 Å, with a dipole correction. Its k-mesh is 2×2 shifted for structures and 3×3 shifted for energies, which are extrapolated from a Gaussian smearing of 0.2 eV. Each energy had a search for lower electronic states. rev-vdW-DF2's also tested for a magnet, and the other methods have spin only where it found one. Wavenumbers are with the slab held still, so by the reduced mass the stretch of a bond to one of its atoms is too low, by up to about half where that atom is much the lighter. Reactants and products are each at their lowest found, and apart, from runs that aren't among those timed here. For a metal complex that any cycle doses, a whole silane, H2, O2, O3 and N2O, that is only among the forms in which it lands from the gas. Free molecules and solids were relaxed in rev-vdW-DF2 too, in cells and meshes of their own, and each method has one cutoff for them and the slab. Atoms count as bonded within 1.22 times the sum of their covalent radii plus 0.1 Å, and hollows of different stacking aren't told apart.", "search": "The learned potential PET-MAD began 18 scans and 40 guesses with the bonds half made, and refined the lowest, which it also tried at 24 other places. Another learned potential climbed from 32 copies of the lowest tops. DFT tried 3 of the lowest paths, and a lower one may exist. Moves between sites and conformers are taken to be faster than the step. One calculator jumped between all these structures, which is the likely cause of any warning on its trajectory's energy.", "known_errors": ["Against 15 barriers of small molecules on Ru, Rh, Ir and NiAl, derived from measurements (three are those of functionals that match molecular beams, one of them RPBE), the mean absolute error was 0.41 eV (46% of the mean size) in rev-vdW-DF2, 0.50 (55%) in r²SCAN+rVV10, 0.35 (39%) in optB88-vdW and 0.16 (18%) in RPBE. On average rev-vdW-DF2 put the 7 from the gas 0.56 eV (77%) too low, the 5 splittings on the surface 0.29 eV (31%) too low and the 3 recombinations 0.28 eV (22%) too high. In rev-vdW-DF2, 29 differences between them of over 0.2 eV (0.87 on average) were 58% off, and 86% had the right sign. So rev-vdW-DF2 missed our pass mark (0.2 eV and 25%, with differences under 50% off and 85% right in sign). RPBE met it. Trends between faces are barely tested. No measured case had a halogen, a precursor or a large ligand, or was on Mo or a silicide.", "A random 162 steps were searched again on PET-MAD alone, about three times as hard and from another seed. In rev-vdW-DF2 its top was over 0.1 eV lower (about 14% of a typical barrier) in 24, and that much higher in 11. Only 10 of the lower ones were converged saddles that lead to the products, and those were at most 0.5 eV lower.", "As a test of the program alone, VASP made r²SCAN+rVV10 single points on the same structures for 1099 steps of smaller fragments without spin. Its barriers differed from our DFT code's by a mean 0.004 eV (0.6% of their mean size), and by at most 0.03."], "outcome": "The top is a saddle that was converged on DFT's forces, with a negative curvature along its mode. DFT relaxations from its two sides gave the structures before and after it. Those could stop at 0.05 eV/Å, so either may be a shelf and no true minimum.", "top_above_the_reactants_eV": {"rev-vdW-DF2": 0.84, "r²SCAN+rVV10": 0.79, "optB88-vdW": 0.89, "RPBE": 1.07, "range": "0.28 eV, 31% of their mean size (0.10 eV without RPBE)"}, "top_above_the_free_molecule_eV": {"rev-vdW-DF2": 0.6, "r²SCAN+rVV10": 0.51, "optB88-vdW": 0.58, "RPBE": 1.16, "range": "0.65 eV, 91% of their mean size (0.09 eV without RPBE)", "signs": "agree"}, "reaction_energy_eV": {"rev-vdW-DF2": -0.89, "r²SCAN+rVV10": -1.04, "optB88-vdW": -0.88, "RPBE": -0.77, "range": "0.27 eV, 30% of their mean size (0.16 eV without RPBE)", "signs": "agree"}, "rates": {"about": "By transition-state theory, at kT/h over the highest in free energy of the top and the two sides, with no tunnelling, diffusion or count of equivalent paths. Where two fragments meet, a constant is per site, and is to be multiplied by both coverages. The adsorbate's atoms vibrate harmonically on a rigid slab, with imaginary modes and those under 50 cm⁻¹ raised to that, which understates the entropy of what is loosely bound.", "°C": [200, 300, 400], "forward": {"rev-vdW-DF2_zero_point_change_to_the_top_eV": -0.05, "rev-vdW-DF2_prefactor_over_the_top_at_300_°C_per_s": "3.3e+11", "log10_rate_constant_per_s": {"rev-vdW-DF2": [3.0, 4.5, 5.6], "r²SCAN+rVV10": [3.6, 5.0, 6.0], "optB88-vdW": [2.5, 4.1, 5.3], "RPBE": [0.6, 2.5, 3.9], "range": [3.0, 2.5, 2.1], "range_without_RPBE": [1.1, 0.9, 0.7]}}, "backward": {"rev-vdW-DF2_zero_point_change_to_the_top_eV": -0.02, "rev-vdW-DF2_prefactor_over_the_top_at_300_°C_per_s": "2.7e+12", "log10_rate_constant_per_s": {"rev-vdW-DF2": [-5.8, -2.6, -0.4], "r²SCAN+rVV10": [-6.9, -3.5, -1.1], "optB88-vdW": [-6.2, -3.0, -0.7], "RPBE": [-7.0, -3.6, -1.2], "range": [1.2, 1.0, 0.8], "range_without_RPBE": [1.1, 0.9, 0.7]}}, "from_the_gas": {"about": "Of an ideal gas that is trapped at every collision, and then either leaves or takes this step, on 15 sites a nm².", "collisions_per_site_and_s_at_10_Pa": [8700.0, 7900.0, 7300.0], "log10_chance_per_collision": {"rev-vdW-DF2": [-10.0, -8.8, -7.9], "r²SCAN+rVV10": [-9.0, -7.9, -7.1], "optB88-vdW": [-9.8, -8.5, -7.7], "RPBE": [-16.0, -13.7, -12.0], "range": [7.0, 5.8, 4.9], "range_without_RPBE": [1.0, 0.9, 0.8]}}}, "in_rev-vdW-DF2": {"apart": {"SiHF3*": "no bond to the slab", "F*": "F to 1 Si", "SiHF2*": "Si to 1 Si"}, "along_the_path": {"before": {"eV_against_the_top_on_the_structures_mesh": -0.82, "parting_F1–Si2_Å": 1.59, "bonded": "no bond to the slab"}, "top": {"eV_against_the_top_on_the_structures_mesh": 0.0, "parting_F1–Si2_Å": 1.76, "bonded": "F to 1 Si; Si to 1 Si"}, "after": {"eV_against_the_top_on_the_structures_mesh": -1.07, "parting_F1–Si2_Å": 3.05, "bonded": "F to 1 Si; Si to 1 Si"}}, "at_the_top": {"bonds_to_the_slab_Å": {"F1–Si(s)": [1.94], "Si2–Si(s)": [2.86]}, "own_bonds_Å": {"F1–Si2": 1.76, "Si2–H3": 1.49, "Si2–F4": 1.6, "Si2–F5": 1.59}, "bader_charge_e": -0.33, "bader_charges_e": {"F1": -0.91, "Si2": 2.87, "H3": -0.6, "F4": -0.84, "F5": -0.85}, "work_function_eV": {"clean": 4.92, "with_it": 5.16}, "largest_move_of_a_slab_atom_Å": 0.13, "wavenumbers_cm-1": "187i 24 55 67 83 197 246 299 330 435 667 765 853 911 2137", "structure_Å": "F1 0.00 0.00 1.62; Si2 -1.47 -0.49 2.46; H3 -2.59 -1.47 2.52; F4 -0.59 -1.01 3.69; F5 -2.00 0.97 2.79; Si(s) 0.85 -0.08 -0.12; Si(s) -2.35 -0.91 -0.23"}}, "notes": ["SiHF3* is taken as it lands from the gas, with no full bond from its Si to the slab. A form with one may be much lower, and may be the one in which it lands on another face."], "run_times": ["a search for a fragment's poses with the learned potential PET-MAD (95 atoms): 735 s on 16 vCPUs (AMD EPYC).", "a search for a step's saddles with the learned potential PET-MAD (95 atoms): 1,990 s on 16 vCPUs (AMD EPYC).", "rev-vdW-DF2 search for a saddle and its ends in our DFT code, with the learned potential PET-MAD choosing the steps, 2 runs (95 atoms): 458 to 935 s each on 16 vCPUs (AMD EPYC).", "rev-vdW-DF2 relaxation of a slab in our DFT code (90 atoms): 40 s on 16 vCPUs (AMD EPYC).", "rev-vdW-DF2 single point on a slab in our DFT code, with a search for lower electronic states, 3 runs (90 to 95 atoms): 27 to 469 s each on 16 vCPUs (AMD EPYC).", "r²SCAN+rVV10 single point on a slab in our DFT code, with a search for lower electronic states, 2 runs (90 to 95 atoms): 126 to 198 s each on 16 vCPUs (AMD EPYC, Intel Xeon).", "optB88-vdW single point on a slab in our DFT code, with a search for lower electronic states, 2 runs (90 to 95 atoms): 44 to 80 s each on 16 vCPUs (AMD EPYC).", "RPBE single point on a slab in our DFT code, with a search for lower electronic states, 2 runs (90 to 95 atoms): 29 to 60 s each on 16 vCPUs (AMD EPYC).", "searches for saddles and their ends with a learned potential, and not DFT (95 atoms): 27 s on one shared H100.", "rev-vdW-DF2 force constants of an adsorbate by finite differences in our DFT code (95 atoms): 525 s on 16 vCPUs (AMD EPYC)."]}